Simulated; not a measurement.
{"formula": "Cu2MnAlTe4", "space_group": "I-42m", "property": "magnetic moments under pressure", "method": {"name": "r²SCAN+rVV10, from cells of slightly less and more volume with the shape and atoms relaxed, at 0 K", "program": "dft", "known_error": "In our tests of r²SCAN on three strongly magnetic metals, the net moment's fall with pressure was within 12% of the measured one in two of them, but three times too small in YFe₂, and in 29 crystals whose d ln m/d ln V was 1 or more, another meta-GGA found no magnetic order in half, and typically differed by a factor of two in the rest."}, "notes": ["The values leave out spin–orbit coupling.", "The remaining notes are on the crystal's structure and ground state.", "r²SCAN+rVV10 can give a metal moments that are too large, or that the real one lacks, and can choose the wrong order."], "structure": {"cell": {"a": 6.026, "c": 11.99}, "sites": [["Cu", "4d", 0, 0.5, 0.25], ["Mn", "2a", 0, 0, 0], ["Al", "2b", 0, 0, 0.5], ["Te", "8i", 0.2464, 0.2464, 0.3682]], "relaxed_in": "r²SCAN+rVV10", "starting_structure": "a calculated one from the Alexandria database"}, "values": {"log_moment_slope_with_log_volume": 0.48, "hydrostatic_bulk_modulus_GPa": 54.7}, "ground_state": {"method": "r²SCAN+rVV10", "program": "dft", "energy_above_hull_meV_per_atom": 30, "magnetic_order": "ferromagnetic"}, "notes_on_the_results": {"notes": ["With 2% less and more volume (steps of 0.02 in ln V), and the shape and atoms relaxed, in the same magnetic order, the pressure changes by +1.15 and −1.04 GPa, which is a bulk modulus of 54.7 GPa. Each 1% of volume changes a by 0.32% and c by 0.36%.", "The integral of the spin density's size, which is 0.66 μB per atom, changes by −0.97% when squeezed and by +0.95% when stretched, so d ln m/d ln V is 0.48. The net moment doesn't change."]}, "run_times": {"this_property": ["r²SCAN+rVV10 relaxation in a fixed cell, 5 runs (8 atoms, 432 k-points, spin-polarised): from 20 s (1 step) to 29 s (3 steps) on 16 vCPUs (AMD EPYC), summing to 2.0 min."]}}